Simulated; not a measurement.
{"formula": "P4O6S", "space_group": "P2_1/c", "property": "relaxed structure and formation energy", "method": {"name": "r²SCAN+rVV10", "program": "dft", "known_error": "On crystals of molecules or chains in our tests, it missed measured formation enthalpies by 0.07 eV per atom and volumes by 3% on average. Its competing phases and elements may have used any of our builds. Put on one zero, their energies agreed within 0.13 meV per atom in nine of ten, but about one magnetic run in fifty ended in another state."}, "notes": ["A learned potential took the relaxation's first steps, and DFT finished it. No distortion of lower symmetry was looked for, except any that an order of spins or orbitals brings, so the crystal may be unstable against one.", "The hull is built from a list of measured and predicted phases of these elements, in the same method. Most of those were relaxed by a learned potential and then loosely by DFT, which in a few left the potential's cell as it was.", "The cohesive energy is relative to free atoms, and not to free molecules.", "A label such as P1 counts that element's sites, in the structure's order.", "Our list of phases has no other structure of this formula, so none was compared.", "In a crystal of molecules, the gap in r²SCAN+rVV10 was typically 35 to 45% narrower than by G₀W₀ in our tests."], "values": {"formation_energy_eV_per_atom": -1.557, "energy_above_hull_meV_per_atom": 128, "cohesive_energy_eV_per_atom": 4.68, "band_gap_eV": 3.7, "gap_is_direct": false, "least_direct_gap_eV": 3.86, "density_g_per_cm3": 2.39, "volume_Å3_per_atom": 15.89, "magnetic_order": "none", "dimensions_of_bonding": 0, "is_polar": false, "nearest_neighbours_Å": {"P–O": 1.6, "P–S": 1.9}, "neighbours": {"P1": "3 O at 1.60 Å and 1 S at 1.90 Å", "P2, P3 and P4": "3 O at 1.64 to 1.68 Å", "O1, O2, O3, O4, O5 and O6": "2 P at 1.60 to 1.68 Å (124 to 129° apart)", "S": "1 P at 1.90 Å"}, "lowest_mixture_of_other_formulas": [{"formula": "P2O5", "space_group": "Pnma", "share_of_atoms": 0.764, "formation_energy_eV_per_atom": -2.163, "structure_is_from": "the Materials Project"}, {"formula": "PS", "space_group": "P2_1/c", "share_of_atoms": 0.182, "formation_energy_eV_per_atom": -0.182, "structure_is_by_analogy": true}, {"formula": "P", "share_of_atoms": 0.054}], "energy_above_that_mixture_meV_per_atom": 128}, "structure": {"cell": {"a": 8.159, "b": 9.072, "c": 9.447, "beta": 89.97}, "sites": [["P", "4e", 0.0276, 0.0427, 0.2705], ["P", "4e", 0.2991, 0.6113, 0.9016], ["P", "4e", 0.3134, 0.2111, 0.3515], ["P", "4e", 0.3264, 0.0053, 0.1094], ["O", "4e", 0.0981, 0.5832, 0.8718], ["O", "4e", 0.1105, 0.1894, 0.3304], ["O", "4e", 0.122, 0.0152, 0.1249], ["O", "4e", 0.3511, 0.0597, 0.4405], ["O", "4e", 0.3633, 0.614, 0.7361], ["O", "4e", 0.3732, 0.1605, 0.192], ["S", "4e", 0.2039, 0.5514, 0.2444]], "relaxed_in": "r²SCAN+rVV10", "before_relaxation": {"source": "a calculated one from the Materials Project", "space_group": "P2_1/c", "cell": {"a": 8.482, "b": 9.787, "c": 10.311, "beta": 90.11}, "sites": [["P", "4e", 0.0266, 0.041, 0.2718], ["P", "4e", 0.2943, 0.6017, 0.8883], ["P", "4e", 0.3044, 0.1993, 0.3457], ["P", "4e", 0.3149, 0.0103, 0.1204], ["O", "4e", 0.0989, 0.5775, 0.8635], ["O", "4e", 0.1076, 0.1784, 0.328], ["O", "4e", 0.1168, 0.0177, 0.1356], ["O", "4e", 0.3452, 0.0574, 0.4272], ["O", "4e", 0.3544, 0.6044, 0.7345], ["O", "4e", 0.362, 0.1542, 0.1975], ["S", "4e", 0.1967, 0.5462, 0.2391]]}}, "notes_on_the_results": {"notes": ["Through its 3 O and 1 S, P1 shares corners with 3 P (P–O–P 124°). Through their 3 O, P2 to P4 each share corners with 3 P (P–O–P 124 to 129°).", "The strongest bonds, judged by their lengths, form separate P₄O₆S groups, and the shortest contact between those is O–O at 2.89 Å.", "The formation energy is relative to black P (measured enthalpies usually start from red P or else from white P, which lies higher), O₂ molecules and orthorhombic S₈.", "The PS in the mixture lies 24 meV per atom below a measured form, which is in space group C2/c (COD 2106562).", "The relaxed crystal is itself among the listed phases, one from the Materials Project, and the Materials Project or the COD lists a sample in its space group.", "No moments survive from a start with parallel spins.", "The band gap is indirect, from the zone-boundary point k = (0.5, 0, 0) to the zone-boundary point k = (0, 0.5, 0). The least direct gap lies at a point near k = (0.4, 0, −0.04). Here k is in the reciprocal axes of the conventional cell."]}, "run_times": {"relaxation_and_ground_state": ["The learned potential PET-MAD, first guess at the structure, which DFT may not use (44 atoms): 14 s on 4 vCPUs (Intel Xeon).", "r²SCAN+rVV10 single point (44 atoms, 12 k-points, spin-polarised): 17 s on 16 vCPUs (Intel Xeon).", "r²SCAN+rVV10 relaxation (44 atoms, 12 k-points, 12 steps): 19 s on 16 vCPUs (AMD EPYC).", "r²SCAN+rVV10 relaxation (44 atoms, 16 k-points, 2 steps): 90 s on 4 vCPUs (AMD EPYC 7R43).", "r²SCAN+rVV10 relaxation (44 atoms, 54 k-points, 2 steps): 3 s on one H100 GPU.", "r²SCAN+rVV10 single point with band energies (44 atoms, 16 k-points, bands at 69 k-points): 4 s on one H100 GPU.", "r²SCAN+rVV10 single point with band energies (44 atoms, 16 k-points, bands at 56 k-points): 24 s on 16 vCPUs (AMD EPYC).", "r²SCAN+rVV10 single point with band energies, 2 runs (44 atoms, 16 k-points): 35 s (bands at 8 k-points) and 70 s (bands at 42 k-points) on 4 vCPUs (Intel Xeon Platinum 8488C).", "Together these used 30 vCPU-minutes and 7 s of an H100."]}}